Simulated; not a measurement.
{"material": "amorphous SiO₂/largely crystalline HfO₂ with an oxide layer of 75% Ag and 25% Mo", "family": "dipole layers between amorphous silica and largely crystalline hafnia", "design": {"dopant": "Mo", "codopant": "Ag", "share": 75}, "added_cations_1e14_per_cm2": {"Ag": 5.44, "Mo": 1.81}, "method": "Learned potentials made this structure. NEP89 quenched the two films, and PET-MAD relaxed them, and then, with every mass set to 25 u, melted the middle of the stack at 5000 K, held it at 3200 K for 4.5 ps, cooled it to 1400 K in 9 ps and then to 100 K, and relaxed it. r²SCAN at 500 eV (PAW, Γ point, dipole correction) then relaxed it for up to 12 steps, towards 0.12 eV/Å. Atoms tagged 0 stayed where the potentials put them, and those tagged 2 moved as one body. The undoped stacks' and crystalline oxides' values were calculated beforehand in the DFT code, with the same PAW files. A threshold shift is the vacuum step of a blank, which is the same stack with a layer of HfO₂, less this stack's.", "check_against_measurements": "This method missed its check: for six elements, differences between mean shifts were 0.32 V off, where 0.25 was allowed and predicting no change gives 0.44. That supports a large change's direction, and not its size. The other quantities are unchecked. No measured shift was compared for Ag. No measured shift was compared for Mo.", "limits": "There is no silicon channel, gate metal or fixed charge, and the layer was put at the interface by hand. The potentials have no explicit long-range electrostatics. PET-MAD's energies favour large dipoles more than r²SCAN's do, so it probably exaggerates differences between layers. The slab's free faces can set its gap. The melt's height is fixed by an assumed volume for each oxide, which the added thickness mostly repeats.", "note": "This is one small glass. Its step scatters from glass to glass by 0.6 to 1.2 V, depending on the layer, so only the mean of many is a prediction. A state's shares are as the DFT code divides it among the atoms, and another division would give other shares.", "zero_of_the_shifts": "The blank only adds HfO₂ to HfO₂, which should shift nothing, yet its vacuum step lies 0.26 ± 0.05 V from that of the stack with no layer, for an unknown cause. So the zero of these shifts is unsure by about that much, and those from the blank were mostly more negative than the measured ones.", "threshold_shift_of_all_cells_V": {"mean": -0.892, "standard_error": 0.084, "cells": 124, "mean_from_the_stack_with_no_layer": -0.617}, "r2SCAN": {"vacuum_step_hafnia_less_silica_eV": -0.725, "slab_gap_eV": 1.585, "highest_filled_state_shares": {"Si": 0.02, "O": 0.38, "Hf": 0.0, "Ag": 0.59, "Mo": 0.01}, "lowest_empty_state_shares": {"Si": 0.05, "O": 0.36, "Hf": 0.0, "Ag": 0.59, "Mo": 0.01}, "threshold_shift_V": -0.969, "largest_force_left_eV_per_angstrom": 0.201, "dopants": {"Ag": {"effective_coordination_number": 2.97, "oxygen_bond_angstrom": 2.329, "share_of_its_oxygens_on_Si": 0.87, "share_of_its_oxygens_on_Hf": 0.27}, "Mo": {"effective_coordination_number": 3.92, "oxygen_bond_angstrom": 1.785, "share_of_its_oxygens_on_Si": 0.12, "share_of_its_oxygens_on_Hf": 0.5}}, "Si_O_Si_bridges": 40, "oxygens_on_one_Si": 16, "O_O_bonds": 0}, "structure_from_the_learned_potentials": {"cell_angstrom": [10.5, 10.5, 29.0], "elements": "Si O O O O O Si O O O O O Si Si O Si O O O Si O O O Si O Si Si Si O O Si Si O Si Si Si O O O Si Si O Si O O Si O O O O O Si O Si O O O O Si O Si O Si O O O O O O O O O O O O O O O Hf Hf O O O O O Hf Hf Hf Hf O O O O O O O Hf O Hf Hf O Hf O Hf Hf O O O O O Hf O O O O O O Hf O O O Hf O O Hf Hf O Hf O O Hf O Hf Hf O Hf O O O O O O Hf Hf Ag O O Mo Ag O O Ag O Ag O Ag O O Mo O Ag", "tags": "11011111001111111000010010000111011000100000100000101010101000101110011111122212122121211121221121222221222111211212211212111112221221221112221111111111111111111", "positions_angstrom": [[2.982, 7.074, 12.197], [0.684, 9.143, 11.128], [5.498, 1.942, 7.759], [0.404, 2.259, 15.451], [6.662, 7.5, 18.343], [3.114, 9.092, 10.127], [2.213, 9.585, 11.448], [9.933, 2.549, 12.935], [8.62, 5.064, 6.659], [3.021, 6.167, 7.965], [10.371, 3.903, 17.89], [4.9, 2.118, 12.237], [4.675, 8.719, 10.506], [2.335, 5.962, 14.907], [2.678, 8.602, 12.695], [7.164, 7.622, 16.786], [5.847, 1.148, 15.899], [2.45, 4.68, 5.756], [6.457, 4.384, 7.988], [3.416, 8.642, 6.22], [3.221, 0.674, 7.399], [8.282, 5.825, 9.174], [1.993, 8.897, 7.016], [6.089, 3.212, 6.937], [2.013, 9.248, 17.518], [8.752, 9.887, 7.281], [2.376, 6.126, 6.45], [6.188, 8.374, 7.771], [5.011, 3.895, 5.933], [7.801, 2.34, 11.382], [0.486, 7.588, 10.645], [9.318, 2.759, 11.403], [9.232, 0.253, 5.982], [8.626, 5.672, 10.768], [7.638, 3.814, 16.25], [0.744, 7.982, 7.543], [3.233, 3.182, 7.752], [9.786, 8.64, 7.454], [0.752, 7.486, 9.072], [7.53, 5.58, 7.775], [8.826, 3.444, 6.56], [0.48, 1.343, 7.599], [0.002, 1.269, 6.04], [3.533, 9.895, 5.19], [7.266, 5.676, 11.618], [3.462, 3.5, 6.152], [7.404, 2.807, 6.089], [4.726, 8.61, 7.153], [8.807, 0.345, 8.6], [3.287, 2.171, 5.245], [0.748, 9.782, 15.066], [3.953, 1.818, 8.301], [1.733, 6.664, 11.222], [2.821, 0.724, 5.793], [9.578, 6.98, 11.099], [9.991, 2.781, 5.632], [9.586, 4.361, 10.993], [9.069, 2.975, 8.102], [4.199, 1.015, 11.372], [6.768, 6.92, 7.353], [9.789, 1.638, 8.659], [0.836, 6.633, 6.612], [9.605, 2.414, 14.525], [7.237, 9.408, 7.107], [3.928, 1.589, 9.853], [10.21, 1.968, 10.202], [3.869, 5.46, 20.237], [3.229, 7.18, 5.539], [1.272, 0.677, 5.278], [4.422, 7.273, 11.357], [2.956, 5.985, 13.364], [5.826, 8.433, 9.386], [1.161, 5.775, 20.218], [8.894, 5.023, 20.1], [5.839, 4.847, 18.799], [10.176, 5.419, 23.761], [2.119, 5.425, 23.8], [7.687, 3.677, 21.992], [9.453, 0.308, 19.523], [0.971, 0.17, 23.381], [8.863, 3.817, 15.152], [10.214, 3.669, 21.804], [2.12, 8.918, 23.8], [6.082, 2.428, 19.722], [4.921, 5.431, 23.742], [7.605, 3.763, 19.18], [3.552, 8.924, 22.266], [0.488, 4.086, 19.874], [9.933, 5.734, 16.712], [1.646, 8.98, 20.03], [4.922, 1.93, 23.744], [8.576, 7.075, 16.207], [10.213, 7.171, 21.804], [4.962, 7.176, 21.784], [0.868, 1.028, 19.261], [4.024, 6.725, 17.878], [8.804, 5.427, 22.288], [7.585, 2.581, 17.327], [8.804, 1.927, 22.288], [0.972, 7.172, 23.383], [7.689, 7.179, 21.993], [6.212, 0.179, 23.376], [4.921, 8.928, 23.74], [0.361, 7.569, 19.831], [0.973, 3.67, 23.383], [2.433, 0.171, 21.982], [4.961, 3.674, 21.788], [3.585, 10.287, 15.286], [4.567, 0.299, 18.106], [0.792, 5.646, 15.2], [6.214, 3.678, 23.375], [2.491, 1.239, 17.216], [8.053, 4.915, 17.387], [7.361, 5.429, 23.805], [3.682, 1.594, 20.163], [2.436, 3.674, 21.986], [10.176, 8.927, 23.76], [0.714, 2.109, 17.407], [4.43, 3.206, 17.442], [2.123, 1.92, 23.8], [3.599, 2.411, 14.967], [6.214, 7.178, 23.372], [7.429, 0.14, 18.787], [4.297, 9.034, 19.988], [5.642, 0.463, 19.714], [7.713, 0.55, 16.702], [0.151, 6.961, 17.972], [3.553, 1.923, 22.268], [7.364, 1.93, 23.81], [7.686, 0.18, 21.994], [4.202, 3.582, 19.538], [7.361, 8.93, 23.806], [3.552, 5.426, 22.268], [2.651, 10.457, 19.115], [2.433, 7.174, 21.981], [8.804, 8.929, 22.287], [9.234, 8.888, 20.132], [2.579, 7.538, 15.321], [6.259, 4.188, 15.548], [4.96, 0.177, 21.787], [10.181, 1.921, 23.757], [10.212, 0.167, 21.801], [4.995, 7.107, 19.482], [4.94, 5.325, 16.802], [4.637, 5.523, 9.39], [2.176, 3.424, 19.015], [7.179, 9.19, 16.319], [4.18, 1.701, 16.36], [1.632, 4.935, 9.293], [9.638, 0.722, 17.492], [8.861, 2.146, 20.119], [6.765, 5.627, 13.773], [3.347, 5.05, 15.719], [6.784, 1.537, 13.351], [5.99, 6.862, 15.864], [6.004, 3.886, 11.579], [8.48, 1.272, 14.89], [5.082, 10.077, 11.332], [2.193, 9.26, 15.767], [2.658, 0.578, 11.818], [5.248, 8.891, 14.984]]}, "structure_after_r2SCAN": {"cell_angstrom": [10.5, 10.5, 29.0], "elements": "Si O O O O O Si O O O O O Si Si O Si O O O Si O O O Si O Si Si Si O O Si Si O Si Si Si O O O Si Si O Si O O Si O O O O O Si O Si O O O O Si O Si O Si O O O O O O O O O O O O O O O Hf Hf O O O O O Hf Hf Hf Hf O O O O O O O Hf O Hf Hf O Hf O Hf Hf O O O O O Hf O O O O O O Hf O O O Hf O O Hf Hf O Hf O O Hf O Hf Hf O Hf O O O O O O Hf Hf Ag O O Mo Ag O O Ag O Ag O Ag O O Mo O Ag", "tags": "11011111001111111000010010000111011000100000100000101010101000101110011111122212122121211121221121222221222111211212211212111112221221221112221111111111111111111", "positions_angstrom": [[3.236, 7.081, 12.069], [0.87, 9.194, 11.196], [5.498, 1.942, 7.759], [1.313, 2.375, 15.117], [7.522, 7.595, 17.987], [3.258, 9.2, 10.125], [2.404, 9.634, 11.498], [10.632, 2.72, 12.673], [8.62, 5.064, 6.659], [3.021, 6.167, 7.965], [11.239, 3.928, 17.601], [5.154, 2.216, 12.079], [4.818, 8.818, 10.47], [3.12, 5.904, 14.707], [2.943, 8.582, 12.651], [7.981, 7.722, 16.425], [6.769, 1.229, 15.499], [2.45, 4.68, 5.756], [6.457, 4.384, 7.988], [3.416, 8.642, 6.22], [3.221, 0.674, 7.399], [8.334, 5.87, 9.138], [1.993, 8.897, 7.016], [6.089, 3.212, 6.937], [3.13, 9.217, 17.236], [8.752, 9.887, 7.281], [2.376, 6.126, 6.45], [6.188, 8.374, 7.771], [5.011, 3.895, 5.933], [8.177, 2.553, 11.566], [0.653, 7.662, 10.663], [9.696, 2.888, 11.345], [9.232, 0.253, 5.982], [8.834, 5.728, 10.684], [8.474, 3.876, 15.962], [0.744, 7.982, 7.543], [3.233, 3.182, 7.752], [9.786, 8.64, 7.454], [0.845, 7.571, 9.084], [7.53, 5.58, 7.775], [8.826, 3.444, 6.56], [0.48, 1.343, 7.599], [0.002, 1.269, 6.04], [3.533, 9.895, 5.19], [7.54, 5.671, 11.62], [3.462, 3.5, 6.152], [7.404, 2.807, 6.089], [4.726, 8.61, 7.153], [8.807, 0.345, 8.6], [3.287, 2.171, 5.245], [1.714, 9.825, 14.907], [3.953, 1.818, 8.301], [1.895, 6.719, 11.206], [2.821, 0.724, 5.793], [9.727, 7.053, 11.068], [9.991, 2.781, 5.632], [9.892, 4.463, 10.77], [9.069, 2.975, 8.102], [4.358, 1.079, 11.363], [6.768, 6.92, 7.353], [9.789, 1.638, 8.659], [0.836, 6.633, 6.612], [10.451, 2.514, 14.279], [7.237, 9.408, 7.107], [3.946, 1.562, 9.845], [10.362, 1.974, 10.127], [4.802, 5.496, 19.917], [3.229, 7.18, 5.539], [1.272, 0.677, 5.278], [4.621, 7.324, 11.188], [3.461, 5.891, 13.094], [5.96, 8.559, 9.361], [2.106, 5.818, 19.858], [9.833, 5.082, 19.778], [6.733, 4.876, 18.463], [11.155, 5.473, 23.435], [3.098, 5.478, 23.474], [8.666, 3.73, 21.666], [10.392, 0.356, 19.197], [1.95, 0.223, 23.054], [9.715, 3.891, 14.9], [11.192, 3.722, 21.477], [3.099, 8.972, 23.474], [7.023, 2.463, 19.412], [5.899, 5.484, 23.416], [8.538, 3.792, 18.88], [4.53, 8.977, 21.939], [1.433, 4.125, 19.543], [10.728, 5.805, 16.476], [2.594, 9.028, 19.717], [5.901, 1.984, 23.417], [9.387, 7.134, 15.878], [11.192, 7.224, 21.478], [5.941, 7.229, 21.457], [1.805, 1.057, 18.913], [4.902, 6.748, 17.576], [9.783, 5.48, 21.962], [8.454, 2.621, 17.022], [9.782, 1.98, 21.961], [1.95, 7.225, 23.056], [8.668, 7.232, 21.666], [7.191, 0.232, 23.049], [5.9, 8.982, 23.413], [1.309, 7.619, 19.509], [1.951, 3.724, 23.056], [3.412, 0.224, 21.656], [5.94, 3.728, 21.461], [4.586, 10.223, 14.959], [5.534, 0.372, 17.754], [1.588, 5.625, 15.023], [7.192, 3.731, 23.049], [3.395, 1.231, 16.887], [8.9, 4.965, 17.11], [8.34, 5.482, 23.479], [4.632, 1.631, 19.832], [3.414, 3.728, 21.659], [11.155, 8.981, 23.433], [1.627, 2.156, 17.062], [5.329, 3.2, 17.138], [3.101, 1.974, 23.474], [4.415, 2.404, 14.704], [7.192, 7.232, 23.046], [8.372, 0.178, 18.467], [5.248, 9.107, 19.66], [6.585, 0.496, 19.387], [8.625, 0.613, 16.387], [1.004, 7.079, 17.649], [4.531, 1.977, 21.942], [8.342, 1.984, 23.484], [8.664, 0.234, 21.667], [5.134, 3.618, 19.225], [8.339, 8.983, 23.48], [4.53, 5.479, 21.941], [3.588, 10.507, 18.803], [3.411, 7.227, 21.654], [9.782, 8.983, 21.96], [10.192, 8.943, 19.812], [3.487, 7.462, 15.078], [7.096, 4.238, 15.273], [5.939, 0.23, 21.46], [11.159, 1.974, 23.43], [11.19, 0.221, 21.475], [5.895, 7.149, 19.152], [5.79, 5.338, 16.492], [4.56, 5.408, 9.402], [3.111, 3.46, 18.664], [7.998, 9.276, 15.917], [5.083, 1.703, 16.065], [1.571, 4.943, 9.317], [10.553, 0.792, 17.17], [9.82, 2.202, 19.792], [7.245, 6.361, 13.565], [4.195, 4.983, 15.42], [7.182, 1.55, 13.259], [6.782, 6.946, 15.557], [6.208, 3.969, 11.523], [9.416, 1.315, 14.642], [5.257, 10.14, 11.332], [3.187, 9.22, 15.481], [2.864, 0.609, 11.921], [6.484, 9.25, 14.15]]}, "run_times": ["melt and quench of 2 cells with the learned potential PET-MAD, 64 runs (161 atoms): 1,907 to 6,423 s each on 4 vCPUs (AMD EPYC, Intel Xeon).", "r²SCAN relaxation, 124 runs (161 atoms): 119 to 1,151 s each on 16 vCPUs (AMD EPYC, Intel Xeon).", "HSE06 single point, 4 runs (161 atoms): 482 to 932 s each on 16 vCPUs (AMD EPYC, Intel Xeon)."]}